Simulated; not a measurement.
{"series": "Guests put into the same voids of amorphous Cu₅₀Zr₅₀, in which only the guest changes", "guest": "Mg", "host": "amorphous Cu₅₀Zr₅₀", "what": "One extra Mg atom, put in turn into each cell's roomiest void and the roomiest that lies 4.5 Å or more from that, and the lowest way that was found out of the place in which it comes to rest. That can be the site of a host atom, which it has pushed away. These are single hops, often uphill or with neighbours moving too, and not a path across the film.", "method": "Plane-wave PAW DFT in our DFT code, in neutral cells at the host's own lattice, with a Gaussian smearing of 0.1 eV and no vibrational terms. r²SCAN relaxed the atoms to about 0.025 eV/Å, and ran climbing-image elastic bands to 0.06, at the one k-point (¼, ¼, ¼) and without the program's default test that a top has only one unstable direction. Its energies are single points with a search for lower electronic states, on a shifted 2×2×2 mesh, with a smooth cutoff centred on 510 eV, and are extrapolated to no smearing. PBEsol and RPBE have the same structures, scaled to the host's volume in that functional, with no relaxation or search of their own, so a very low barrier can come out negative. They start from r²SCAN's state, or for a foreign guest from V to Ni afresh, with a moment on it.", "search": "The learned potential PET-MAD-S 1.6 let the guest fall, up to six times, to any lower state that it found within 2 Å or behind a barrier under 0.3 eV. It then pulled it in up to 16 directions until it rested in a well 2 Å or more away, and relaxed up to six of those paths. r²SCAN ran up to four of the lowest. From r²SCAN's start, another learned potential then made bands to up to 32 points around the guest, and r²SCAN ran up to three of the lowest. Where r²SCAN met a lower start, both searches proposed again from there, for up to six rounds in all. r²SCAN's lowest band from the last start that moves the guest 1.8 Å or more is given, with any that ends in a well preferred.", "definitions": "The solution energy is the cell's with the guest, less the host's and that of an atom of the guest's element. Where the host relaxed to a lower state once the guest was taken out, that state is the reference (host_settled_by_eV). The barrier is the path's top over its start, and the top over the element is the sum of those two. Any settling of the glass along the path counts in its top and end. An element's reference is its crystal, relaxed in each functional: hexagonal close-packed Mg. A rate is (kT/h) exp(−barrier/kT), with that prefactor assumed, for a guest that is already at the start. It ignores the hop back, and so is no rate of diffusion. Neighbours lie within 0.45 Å of the sum of the two covalent radii. Charges and volumes are Bader's, and are null where the program warned of unstable basins at or beside the guest, and for Be, whose charges proved erratic. Moments are Hirshfeld's, and in a host that is otherwise no magnet a small one on the cell alone may be an artefact. atoms_near lists those within 3.6 Å of the guest, by their x, y and z from it in Å. band is at the one k-point, and gives each image's distance of the guest from its start in Å, and its energy in eV. Of the other bands, an unfinished one was usually stopped as too high, so its top is no saddle, and one to no well ends under 0.05 eV below its top. band's_warnings are the program's own codes. estimated_change_at_a_relaxed_volume_eV comes from the pressures and the bulk modulus, and isn't included in any value.", "lab_check": "This missed its check. In 16 scored cases in glasses of metals alone, the main method's mean barrier was on average 48% from the measured activation energy of diffusion (Hahn et al., 1987; Dörner and Mehrer, 1991; Sharma et al., 1994; Faupel et al., 2003; Rigoni et al., 2024), and too low in all, where our mark was 20%. So these single hops' barriers and rates shouldn't be taken for those of long-range diffusion. Changes between guests in one glass were off by a mean of 0.18 eV, or 65% of their measured size, and 8 of the 8 over 0.3 eV had the right sign. Ag's mean barrier in CuZr was 32% over a doubtful measurement that we had set aside beforehand. No solution energy was checked.", "known_errors": "Sites differ, so in nitrides and carbides a case's mean solution energy has a standard error of about 0.24 eV (34% of its typical size), and its mean barrier one of 0.23 eV (18%). In other hosts those are 0.16 eV (26%) and 0.18 eV (16%). A missed path leaves a barrier too high, and a missed site leaves a solution energy too high and usually its barrier too low. A settling of the glass that no run exposed counts as binding, and leaves a solution energy too low. The later rounds of the search lowered the first round's top by over 0.1 eV in 161 of 791 voids. In 5% of hops the motion across the top is chiefly the host's, so the barrier of the guest's own step may differ. In 15 cases, a search twice as hard from another seed moved 90 solution energies by a mean of 0.24 eV (31% of their mean size): 22 down and 14 up by over 0.1 eV, and at worst by 2.0. It moved 88 barriers by a mean of 0.29 eV (22% of their mean size): 22 down and 24 up by over 0.1 eV, and at worst by 2.5. It moved those 15 cases' mean barriers by a mean of 0.16 eV (12% of their mean size). Going from the one k-point to the mesh moved 1309 barriers of voids and vacancies by a mean of 0.05 eV (5% of their mean size), and a 3×3×3 mesh then moved 16 voids' barriers by a mean of 0.02 eV (1% of their mean size). VASP's r²SCAN, on the same structures, differed from 23 barriers by a mean of 0.005 eV (0.5% of their mean size). The test of a top's order left 13 voids' barriers unchanged, 12 of them in metallic glasses. Three more, in trial cells of nitrides, gave no comparison, as the repeat found a lower start. No larger cell was tried.", "the_host": {"cells": "3 periodic cells with no surface, chosen from four or five for a low energy and no strong Bragg peak, though so small a cell can be partly ordered or demixed. Learned potentials quenched them from the melt (NEP89, under 1 GPa, at about 1 and 6 K/ps). The learned PET-MAD-S 1.6 annealed each briefly and kept whichever of 530 or more local disturbances, swaps of unlike atoms among them, lowered it, and r²SCAN relaxed it to about zero stress. Such a glass can still settle further, and a deposited film can be more porous, less pure or crystalline.", "atoms_in_a_cell": {"Cu": 50, "Zr": 50}, "in_r²SCAN_without_spin": {"density_g_cm3": 7.39, "one_cell's_rough_bulk_modulus_GPa": 120, "states_at_the_Fermi_level_per_eV_and_atom": 0.82}}, "over_the_voids": {"solution_energy_eV": {"count": 6, "mean": {"r²SCAN": 0.82, "PBEsol": 0.86, "RPBE": 0.76}, "r²SCAN's_range": [0.42], "r²SCAN's_standard_error": 0.12, "methods'_agreement_beyond_0.05_eV": {"on_each_member's_sign": {"agree": 6, "disagree": 0}, "on_each_pair's_order": {"agree": 12, "disagree": 0, "too_close_to_tell": 3}}}, "barrier_eV": {"count": 6, "mean": {"r²SCAN": 0.73, "PBEsol": 0.67, "RPBE": 0.64}, "r²SCAN's_range": [0.24, 1.37], "r²SCAN's_standard_error": 0.16, "methods'_agreement_beyond_0.05_eV": {"on_each_member's_sign": {"agree": 6, "disagree": 0}, "on_each_pair's_order": {"agree": 12, "disagree": 0, "too_close_to_tell": 3}}}, "top_over_the_element_eV": {"count": 6, "mean": {"r²SCAN": 1.55, "PBEsol": 1.53, "RPBE": 1.4}, "r²SCAN's_range": [1.11, 2.07], "r²SCAN's_standard_error": 0.17, "methods'_agreement_beyond_0.05_eV": {"on_each_member's_sign": {"agree": 6, "disagree": 0}, "on_each_pair's_order": {"agree": 13, "disagree": 0, "too_close_to_tell": 2}}}}, "voids": [{"cell": 1, "solution_energy_eV": {"r²SCAN": 0.42, "PBEsol": 0.52, "RPBE": 0.39}, "barrier_eV": {"r²SCAN": 0.72, "PBEsol": 0.57, "RPBE": 0.54}, "top_over_the_element_eV": {"r²SCAN": 1.14, "PBEsol": 1.09, "RPBE": 0.93}, "end_over_start_eV": {"r²SCAN": -0.21, "PBEsol": -0.18, "RPBE": -0.3}, "log10_of_the_hop's_rate_per_s": {"100 °C": {"r²SCAN": 3.2, "PBEsol": 5.2, "RPBE": 5.6, "spread": 2.4}, "400 °C": {"r²SCAN": 7.8, "PBEsol": 8.9, "RPBE": 9.1, "spread": 1.3}}, "in_r²SCAN": {"start's_distance_from_the_void_Å": 3.0, "at_the_start": {"neighbours": {"Cu": {"count": 3, "shortest_Å": 2.48, "mean_Å": 2.63}, "Zr": {"count": 7, "shortest_Å": 2.81, "mean_Å": 3.01}}, "charge_e": null, "moment_μB": 0.0, "atoms_near": "Cu -1.06 0.26 -2.23; Cu 1.48 0.47 -2.10; Cu -0.26 2.35 -1.46; Zr 1.08 -1.00 2.40; Zr -2.32 1.52 0.63; Zr 2.04 2.01 0.22; Zr -0.27 -2.29 -1.79; Zr -1.77 -2.00 1.35; Zr 2.71 -1.42 -0.63; Zr -0.09 2.20 2.70; Cu -1.64 0.04 3.19"}, "host_atoms_displaced_over_1_Å_at_the_start": {"Cu": 1, "Zr": 2}, "rise_in_the_cell's_pressure_on_insertion_GPa": 1.46, "estimated_change_at_a_relaxed_volume_eV": {"solution_energy": -0.1, "barrier": 0.01}, "at_the_top": {"neighbours": {"Cu": {"count": 3, "shortest_Å": 2.46, "mean_Å": 2.55}, "Zr": {"count": 7, "shortest_Å": 2.79, "mean_Å": 3.0}}, "charge_e": null, "moment_μB": 0.0, "atoms_near": "Cu -2.11 -0.38 -1.20; Cu 1.46 0.36 -2.11; Cu -0.63 1.93 -1.61; Zr 2.02 1.91 0.19; Zr 0.95 -1.12 2.40; Zr -2.38 1.46 0.75; Zr -0.34 -2.32 -1.77; Zr -1.91 -2.02 1.23; Zr 2.61 -1.52 -0.53; Zr -0.10 2.09 2.75; Cu -0.06 3.58 0.29"}, "moving_most_across_the_top": "Cu, 2.5 Å from the guest", "at_the_end": {"neighbours": {"Cu": {"count": 6, "shortest_Å": 2.43, "mean_Å": 2.6}, "Zr": {"count": 6, "shortest_Å": 2.84, "mean_Å": 3.13}}, "charge_e": 1.5, "volume_Å³": 5.7, "moment_μB": 0.0}, "jump_Å": 2.36, "neighbours_left_behind": 5, "other_atoms_that_moved_over_1_Å": ["Cu 2.6"], "band": [[0.0, 0.0], [0.1, 0.38], [0.1, 0.67], [0.3, 0.6], [1.0, 0.65], [1.8, 0.43], [2.0, 0.5], [2.0, 0.51], [2.1, 0.31], [2.2, 0.11], [2.4, -0.24]], "other_bands'_tops_eV": ["1.03", "1.03", "1.69", "1.46 (unfinished)"], "proposed_paths_that_gave_no_band": 2, "moved_with_spin": false, "rise_in_the_cell's_pressure_from_start_to_top_GPa": -0.11}}, {"cell": 1, "took_the_site_of_a_host_atom": "Zr", "solution_energy_eV": {"PBEsol": 1.26, "RPBE": 1.17}, "barrier_eV": {"PBEsol": 0.6, "RPBE": 0.55}, "top_over_the_element_eV": {"RPBE": 1.72}, "end_over_start_eV": {"PBEsol": -1.08, "RPBE": -1.09}, "log10_of_the_hop's_rate_per_s": {"100 °C": {"r²SCAN": 5.4, "PBEsol": 4.8, "RPBE": 5.5, "spread": 0.7}, "400 °C": {"r²SCAN": 9.0, "PBEsol": 8.6, "RPBE": 9.0, "spread": 0.4}}, "in_r²SCAN": {"start's_distance_from_the_void_Å": 1.6, "at_the_start": {"neighbours": {"Cu": {"count": 6, "shortest_Å": 2.52, "mean_Å": 2.77}, "Zr": {"count": 7, "shortest_Å": 2.95, "mean_Å": 3.22}}, "charge_e": null, "moment_μB": 0.0}, "host_atoms_displaced_over_1_Å_at_the_start": {"Zr": 2}, "rise_in_the_cell's_pressure_on_insertion_GPa": 1.43, "estimated_change_at_a_relaxed_volume_eV": {"solution_energy": -0.09, "barrier": 0.0}, "at_the_top": {"neighbours": {"Cu": {"count": 5, "shortest_Å": 2.39, "mean_Å": 2.65}, "Zr": {"count": 5, "shortest_Å": 2.76, "mean_Å": 2.84}}, "charge_e": 1.41, "volume_Å³": 6.1, "moment_μB": 0.0, "atoms_near": "Cu -2.07 -1.06 -0.55; Cu -0.06 -1.19 -2.35; Cu 1.10 -0.46 2.44; Cu 0.60 2.58 -0.65; Cu 1.81 0.75 -1.95; Zr -0.65 1.99 1.80; Zr 1.96 -1.89 -0.56; Zr -1.20 1.22 -2.25; Zr 2.53 1.13 0.82; Zr -1.09 -1.92 1.93"}, "moving_most_across_the_top": "Zr, 2.8 Å from the guest", "at_the_end": {"neighbours": {"Cu": {"count": 6, "shortest_Å": 2.66, "mean_Å": 2.81}, "Zr": {"count": 7, "shortest_Å": 3.05, "mean_Å": 3.2}}, "charge_e": 1.5, "volume_Å³": 6.4, "moment_μB": 0.0}, "jump_Å": 2.96, "neighbours_left_behind": 7, "other_atoms_that_moved_over_1_Å": ["Zr 2.8", "Cu 2.8", "Zr 2.5", "Zr 1.5"], "band": [[0.0, 0.0], [0.2, 0.19], [0.5, 0.53], [0.7, 0.37], [1.0, 0.5], [1.5, 0.6], [2.1, 0.32], [2.7, -0.04], [2.8, -0.16], [3.0, -0.79], [3.0, -1.14]], "other_bands'_tops_eV": ["0.60", "0.91 (unfinished)", "1.14 (unfinished)", "1.30 (unfinished)"], "proposed_paths_that_gave_no_band": 1, "moved_with_spin": false, "rise_in_the_cell's_pressure_from_start_to_top_GPa": 0.03}}, {"cell": 2, "solution_energy_eV": {"r²SCAN": 0.88, "PBEsol": 0.87, "RPBE": 0.81}, "barrier_eV": {"r²SCAN": 0.24, "PBEsol": 0.1, "RPBE": 0.09}, "top_over_the_element_eV": {"r²SCAN": 1.11, "PBEsol": 0.97, "RPBE": 0.9}, "end_over_start_eV": {"r²SCAN": -0.01, "PBEsol": -0.09, "RPBE": -0.17}, "log10_of_the_hop's_rate_per_s": {"100 °C": {"r²SCAN": 9.7, "PBEsol": 11.6, "RPBE": 11.7, "spread": 2.0}, "400 °C": {"r²SCAN": 11.4, "PBEsol": 12.4, "RPBE": 12.5, "spread": 1.1}}, "in_r²SCAN": {"start's_distance_from_the_void_Å": 0.5, "at_the_start": {"neighbours": {"Cu": {"count": 4, "shortest_Å": 2.47, "mean_Å": 2.76}, "Zr": {"count": 6, "shortest_Å": 2.77, "mean_Å": 2.88}}, "charge_e": null, "moment_μB": 0.0, "cell's_moment_μB": 1.5, "atoms_near": "Cu 0.22 -1.47 1.97; Cu -0.50 -0.93 -2.26; Zr -0.54 1.14 2.46; Zr 2.40 -1.18 -0.80; Zr -2.25 -1.73 -0.20; Zr 1.03 1.42 -2.33; Zr -2.15 1.75 -1.00; Cu 0.17 -2.93 -0.49; Zr 2.25 1.91 0.72; Cu -0.03 3.11 0.05; Cu -2.21 -1.03 2.37; Cu -3.18 1.02 1.22"}, "host_atoms_displaced_over_1_Å_at_the_start": {}, "rise_in_the_cell's_pressure_on_insertion_GPa": 1.17, "estimated_change_at_a_relaxed_volume_eV": {"solution_energy": -0.06, "barrier": 0.0}, "at_the_top": {"neighbours": {"Cu": {"count": 4, "shortest_Å": 2.44, "mean_Å": 2.57}, "Zr": {"count": 6, "shortest_Å": 2.8, "mean_Å": 3.01}}, "charge_e": null, "moment_μB": 0.0, "cell's_moment_μB": 2.7, "atoms_near": "Cu 0.75 -0.87 2.15; Cu -0.64 -0.42 -2.36; Cu 0.54 -2.55 -0.24; Cu -1.77 -0.50 2.04; Zr 2.68 -0.63 -0.49; Zr -2.71 -0.70 -0.55; Zr -0.19 1.69 2.30; Zr 1.24 1.67 -2.22; Zr -1.56 2.45 -1.00; Cu -2.85 1.61 1.12; Zr 2.52 2.27 0.69"}, "moving_most_across_the_top": "the guest", "at_the_end": {"neighbours": {"Cu": {"count": 7, "shortest_Å": 2.48, "mean_Å": 2.72}, "Zr": {"count": 5, "shortest_Å": 2.94, "mean_Å": 3.35}}, "charge_e": null, "moment_μB": 0.0, "cell's_moment_μB": 1.4}, "jump_Å": 2.24, "neighbours_left_behind": 4, "other_atoms_that_moved_over_1_Å": ["Zr 2.1", "Cu 1.9", "Cu 1.6"], "band": [[0.0, 0.0], [0.2, 0.07], [0.3, 0.19], [0.4, 0.33], [0.6], [0.9, 0.31], [1.4, 0.2], [1.6, 0.3], [1.8, 0.27], [2.1, 0.11], [2.2, 0.08]], "other_bands'_tops_eV": ["0.35", "0.90", "0.98 (unfinished)", "1.44 (unfinished)", "1.18 (unfinished)"], "moved_with_spin": false, "rise_in_the_cell's_pressure_from_start_to_top_GPa": -0.02}}, {"cell": 2, "solution_energy_eV": {"r²SCAN": 0.8, "RPBE": 0.66}, "barrier_eV": {"r²SCAN": 0.55, "PBEsol": 0.57, "RPBE": 0.58}, "top_over_the_element_eV": {"r²SCAN": 1.35, "PBEsol": 1.31, "RPBE": 1.24}, "end_over_start_eV": {"r²SCAN": 0.14, "PBEsol": 0.27, "RPBE": 0.18}, "log10_of_the_hop's_rate_per_s": {"100 °C": {"r²SCAN": 5.4, "PBEsol": 5.2, "RPBE": 5.1, "spread": 0.3}, "400 °C": {"r²SCAN": 9.0, "PBEsol": 8.9, "RPBE": 8.8, "spread": 0.2}}, "in_r²SCAN": {"start's_distance_from_the_void_Å": 1.4, "at_the_start": {"neighbours": {"Cu": {"count": 5, "shortest_Å": 2.4, "mean_Å": 2.71}, "Zr": {"count": 8, "shortest_Å": 2.88, "mean_Å": 3.23}}, "charge_e": null, "moment_μB": 0.0, "cell's_moment_μB": 1.8, "atoms_near": "Cu 0.40 0.97 2.16; Cu -1.97 1.53 -0.92; Cu -2.09 -1.77 0.45; Cu -0.13 0.90 -2.65; Zr 0.96 -1.68 -2.14; Cu 2.53 0.70 -1.22; Zr 0.91 2.82 -0.88; Zr 0.20 -3.02 0.77; Zr -2.56 0.50 1.76; Zr -2.31 -0.84 -2.07; Zr 2.90 -1.58 0.27; Cu 1.94 -0.94 2.67; Zr -0.99 3.08 1.39; Zr -0.62 -1.38 3.26"}, "host_atoms_displaced_over_1_Å_at_the_start": {"Cu": 1, "Zr": 1}, "rise_in_the_cell's_pressure_on_insertion_GPa": 1.35, "estimated_change_at_a_relaxed_volume_eV": {"solution_energy": -0.08, "barrier": 0.01}, "at_the_top": {"neighbours": {"Cu": {"count": 6, "shortest_Å": 2.37, "mean_Å": 2.71}, "Zr": {"count": 6, "shortest_Å": 2.84, "mean_Å": 3.1}}, "charge_e": 1.46, "volume_Å³": 5.9, "moment_μB": 0.0, "cell's_moment_μB": 0.6, "atoms_near": "Cu 0.94 -0.82 2.01; Cu 0.24 0.17 -2.40; Cu -2.11 0.73 -0.93; Zr 1.31 -2.27 -1.12; Cu -1.37 -2.38 0.78; Zr -1.91 -0.14 2.12; Zr 1.72 2.28 -0.35; Cu 3.05 -0.07 -0.43; Cu -1.59 2.67 0.46; Zr 0.17 2.29 2.23; Zr -1.96 -1.78 -2.07; Zr -0.75 2.67 -2.10"}, "moving_most_across_the_top": "the guest", "at_the_end": {"neighbours": {"Cu": {"count": 8, "shortest_Å": 2.63, "mean_Å": 2.86}, "Zr": {"count": 6, "shortest_Å": 2.95, "mean_Å": 3.12}}, "charge_e": 1.5, "volume_Å³": 6.1, "moment_μB": 0.0, "cell's_moment_μB": 3.6}, "jump_Å": 2.43, "neighbours_left_behind": 4, "other_atoms_that_moved_over_1_Å": ["Cu 2.6", "Cu 1.4", "Zr 1.2"], "band": [[0.0, 0.0], [0.1, 0.06], [0.2, 0.18], [0.4, 0.25], [0.8, 0.5], [1.2, 0.59], [1.5, 0.57], [1.7, 0.43], [1.8, 0.37], [2.2, 0.29], [2.4, 0.21]], "other_bands'_tops_eV": ["0.65", "1.67", "0.75 (unfinished)", "1.04 (unfinished)", "1.35 (unfinished)"], "moved_with_spin": false, "rise_in_the_cell's_pressure_from_start_to_top_GPa": -0.08}}, {"cell": 3, "took_the_site_of_a_host_atom": "Cu", "solution_energy_eV": {"r²SCAN": 0.7, "PBEsol": 0.79, "RPBE": 0.68}, "barrier_eV": {"r²SCAN": 1.37, "PBEsol": 1.34}, "top_over_the_element_eV": {"r²SCAN": 2.07, "PBEsol": 2.13, "RPBE": 1.98}, "end_over_start_eV": {"r²SCAN": 0.59, "PBEsol": 0.68, "RPBE": 0.62}, "log10_of_the_hop's_rate_per_s": {"100 °C": {"r²SCAN": -5.6, "PBEsol": -5.3, "RPBE": -4.7, "spread": 0.9}, "400 °C": {"r²SCAN": 2.9, "PBEsol": 3.1, "RPBE": 3.4, "spread": 0.5}}, "in_r²SCAN": {"start's_distance_from_the_void_Å": 2.2, "at_the_start": {"neighbours": {"Cu": {"count": 5, "shortest_Å": 2.48, "mean_Å": 2.7}, "Zr": {"count": 6, "shortest_Å": 2.88, "mean_Å": 3.11}}, "charge_e": null, "moment_μB": 0.0, "cell's_moment_μB": 2.1, "atoms_near": "Cu 2.11 -0.53 1.20; Cu -0.06 -2.57 0.15; Cu -2.31 -1.26 0.00; Cu -1.03 2.32 1.29; Zr -2.23 1.52 -1.00; Cu -0.13 -1.75 2.39; Zr 1.81 2.30 0.98; Zr -0.42 -2.03 -2.33; Zr 1.96 1.62 -1.85; Zr -0.10 0.69 3.09; Zr 2.52 -1.59 -1.31; Cu -0.08 3.31 -0.87"}, "host_atoms_displaced_over_1_Å_at_the_start": {"Cu": 1}, "rise_in_the_cell's_pressure_on_insertion_GPa": 1.66, "estimated_change_at_a_relaxed_volume_eV": {"solution_energy": -0.13, "barrier": -0.01}, "at_the_top": {"neighbours": {"Cu": {"count": 2, "shortest_Å": 2.36, "mean_Å": 2.49}, "Zr": {"count": 7, "shortest_Å": 2.79, "mean_Å": 3.1}}, "charge_e": 1.35, "volume_Å³": 7.3, "moment_μB": 0.0, "cell's_moment_μB": 0.3, "atoms_near": "Cu 0.70 -0.21 2.25; Cu -1.40 -1.54 1.58; Zr 0.50 2.49 -1.14; Zr -2.00 -1.81 -0.97; Zr -0.35 0.03 -2.98; Zr 1.98 -2.29 -0.92; Zr 2.88 1.05 0.88; Zr 0.17 2.71 1.83; Zr 2.61 0.43 -2.11"}, "moving_most_across_the_top": "the guest", "at_the_end": {"neighbours": {"Cu": {"count": 3, "shortest_Å": 2.48, "mean_Å": 2.66}, "Zr": {"count": 9, "shortest_Å": 2.82, "mean_Å": 3.18}}, "charge_e": null, "moment_μB": 0.0, "cell's_moment_μB": 1.7}, "jump_Å": 3.0, "neighbours_left_behind": 6, "other_atoms_that_moved_over_1_Å": ["Cu 3.1", "Zr 2.5", "Cu 1.9", "Cu 1.5", "Zr 1.3", "Zr 1.0"], "band": [[0.0, 0.0], [0.4, 0.11], [0.6, 0.29], [0.9, 0.56], [1.2, 0.96], [1.8, 1.39], [2.5, 1.21], [2.8, 1.0], [3.0, 0.88], [3.0, 0.69], [3.0, 0.59]], "other_bands'_tops_eV": ["1.39", "1.40", "1.53", "2.03 (unfinished)", "2.09 (unfinished)"], "moved_with_spin": false, "rise_in_the_cell's_pressure_from_start_to_top_GPa": 0.09}}, {"cell": 3, "solution_energy_eV": {"r²SCAN": 0.84, "PBEsol": 0.98, "RPBE": 0.84}, "barrier_eV": {"r²SCAN": 0.93, "PBEsol": 0.84, "RPBE": 0.77}, "top_over_the_element_eV": {"r²SCAN": 1.77, "PBEsol": 1.82, "RPBE": 1.61}, "end_over_start_eV": {"r²SCAN": 0.19, "PBEsol": 0.37, "RPBE": 0.28}, "log10_of_the_hop's_rate_per_s": {"100 °C": {"r²SCAN": 0.3, "PBEsol": 1.6, "RPBE": 2.5, "spread": 2.2}, "400 °C": {"r²SCAN": 6.2, "PBEsol": 6.9, "RPBE": 7.4, "spread": 1.2}}, "in_r²SCAN": {"start's_distance_from_the_void_Å": 1.2, "at_the_start": {"neighbours": {"Cu": {"count": 3, "shortest_Å": 2.65, "mean_Å": 2.77}, "Zr": {"count": 7, "shortest_Å": 2.83, "mean_Å": 3.01}}, "charge_e": null, "moment_μB": 0.0, "cell's_moment_μB": 0.2, "atoms_near": "Cu -0.78 2.02 -1.53; Cu -0.84 1.03 2.34; Zr 0.56 -0.04 -2.78; Zr 2.11 0.42 1.90; Zr -2.83 0.65 -0.06; Cu -0.63 2.80 0.74; Zr 1.29 -2.72 0.08; Zr -1.37 -1.76 2.03; Zr 1.83 2.43 -0.79; Zr -1.90 -2.46 -1.05; Cu -2.20 0.29 -2.65"}, "host_atoms_displaced_over_1_Å_at_the_start": {"Cu": 2, "Zr": 2}, "rise_in_the_cell's_pressure_on_insertion_GPa": 1.64, "estimated_change_at_a_relaxed_volume_eV": {"solution_energy": -0.12, "barrier": -0.02}, "at_the_top": {"neighbours": {"Cu": {"count": 5, "shortest_Å": 2.62, "mean_Å": 2.86}, "Zr": {"count": 7, "shortest_Å": 3.03, "mean_Å": 3.11}}, "charge_e": 1.41, "volume_Å³": 6.9, "moment_μB": 0.0, "cell's_moment_μB": 0.7, "atoms_near": "Cu -1.88 0.45 1.77; Cu -1.06 2.44 0.29; Cu 0.89 -1.99 1.94; Cu -1.19 1.72 -2.11; Zr 2.21 0.50 2.01; Zr 1.42 2.24 -1.49; Zr 0.78 -2.87 -0.70; Zr -2.97 0.08 -0.79; Cu 0.00 1.55 2.72; Zr -1.75 -2.29 1.22; Zr 0.11 -0.40 -3.10; Zr 2.97 -0.52 -1.40; Cu 1.48 2.89 1.16"}, "moving_most_across_the_top": "Cu, 3.1 Å from the guest", "at_the_end": {"neighbours": {"Cu": {"count": 5, "shortest_Å": 2.52, "mean_Å": 2.73}, "Zr": {"count": 6, "shortest_Å": 2.87, "mean_Å": 3.12}}, "charge_e": 1.44, "volume_Å³": 6.7, "moment_μB": 0.0}, "jump_Å": 1.94, "neighbours_left_behind": 6, "other_atoms_that_moved_over_1_Å": ["Zr 2.1", "Cu 2.1", "Cu 1.6", "Cu 1.6", "Zr 1.4", "Cu 1.4", "Cu 1.1"], "band": [[0.0, 0.0], [0.1, 0.1], [0.4, 0.4], [0.9], [1.0, 0.68], [1.1, 0.65], [1.2, 0.38], [1.3, 0.15], [1.5, 0.13], [1.7, 0.01], [1.9, -0.02]], "other_bands'_tops_eV": ["1.19", "0.90 (unfinished)", "1.16 (unfinished)", "1.43 (unfinished)", "1.90 (unfinished)"], "moved_with_spin": false, "rise_in_the_cell's_pressure_from_start_to_top_GPa": 0.1}}], "run_times": ["a search for paths on the learned potential PET-MAD-S 1.6 (101 atoms): 3,249 s on 16 vCPUs (AMD EPYC).", "r²SCAN relaxations and elastic bands in our DFT code, for a guest in a void, 12 runs (101 atoms): 54 to 152 s each on one H100.", "searches for saddles and their ends with a learned potential, and not DFT, 6 runs (101 atoms): 59 to 122 s each on one shared H100.", "searches for lower electronic states, and single points in r²SCAN, PBEsol and RPBE, in our DFT code, 7 runs (100 to 101 atoms): 48 to 365 s each on one H100.", "r²SCAN relaxation of an element's crystal in our DFT code (2 atoms): 7 s on 8 vCPUs (AMD EPYC).", "PBEsol relaxation of an element's crystal in our DFT code (2 atoms): 6 s on 8 vCPUs (AMD EPYC).", "RPBE relaxation of an element's crystal in our DFT code (2 atoms): 7 s on 8 vCPUs (AMD EPYC).", "searches for lower electronic states, and single points in r²SCAN, PBEsol and RPBE, in our DFT code, 2 runs (100 atoms): 63 to 140 s each on one H200."]}